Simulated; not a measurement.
{"series": "Ions by the loss of X from OX, in the gas", "what_changes": "the ligand X", "about": "These values are gathered from the members' own records, and the series may have further members that aren't given here. A pair of members is compared in the methods that have both. The methods disagree on it if two put it in opposite orders, each by more than any stated margin, and it's otherwise too close to tell if one is within that margin. Signs are counted likewise. A percentage is null where the mean size is within the margin. Agreement between methods doesn't show that they're right.", "quantities": [{"quantity": "the threshold at 0 K of dissociative attachment, with the electron on what is lost, in eV", "methods_and_checks": ["A threshold is the least energy that an electron has to bring for the parts at rest, with no barrier or resonance calculated, and a negative one means that the step gives out energy. Single points in PySCF, in a triple-zeta basis with diffuse functions (quadruple zeta for CCSD(T)), on ωB97X-D3(BJ) structures, with a shared spin–orbit shift and, unless the value is vertical, zero-point energy. A member may never have been made. Each ion has the lowest form that any start reached. Other isomers weren't searched for, and may lie lower. Thresholds of attachment aren't checked against measurements."], "members": [{"member": "e⁻ + OH → O + H⁻ (X = H)", "ωB97M-V": 3.62, "PBE0-D3(BJ)": 3.73, "r²SCAN-D4": 3.75, "B2GP-PLYP-D3(BJ)": 3.76, "CCSD(T)": 3.62}, {"member": "e⁻ + OF → O + F⁻ (X = F)", "ωB97M-V": -1.05, "PBE0-D3(BJ)": -0.95, "r²SCAN-D4": -0.84, "B2GP-PLYP-D3(BJ)": -1.33, "CCSD(T)": -1.22}, {"member": "e⁻ + ClO → O + Cl⁻ (X = Cl)", "ωB97M-V": -0.8, "PBE0-D3(BJ)": -0.7, "r²SCAN-D4": -0.62, "B2GP-PLYP-D3(BJ)": -0.99, "CCSD(T)": -0.92}, {"member": "e⁻ + IO → O + I⁻ (X = I)", "ωB97M-V": -0.77, "PBE0-D3(BJ)": -0.68, "r²SCAN-D4": -0.52, "B2GP-PLYP-D3(BJ)": -0.88, "CCSD(T)": -0.71}], "agreement": {"margin": 0.05, "all methods": {"on_each_member's_sign": {"agree": 4, "disagree": 0}, "on_each_pair's_order": {"agree": 5, "disagree": 0, "too_close_to_tell": 1}}, "PBE0-D3(BJ) against ωB97M-V": {"on_each_member's_sign": {"agree": 4, "disagree": 0}, "on_each_pair's_order": {"agree": 5, "disagree": 0, "too_close_to_tell": 1}, "mean_difference": 0.1, "mean_absolute_difference_as_percent_of_the_mean_size": 6.4, "mean_absolute_difference_in_changes_between_members_as_percent_of_their_mean_size": 0.4}, "r²SCAN-D4 against ωB97M-V": {"on_each_member's_sign": {"agree": 4, "disagree": 0}, "on_each_pair's_order": {"agree": 5, "disagree": 0, "too_close_to_tell": 1}, "mean_difference": 0.193, "mean_absolute_difference_as_percent_of_the_mean_size": 12.3, "mean_absolute_difference_in_changes_between_members_as_percent_of_their_mean_size": 2.8}, "B2GP-PLYP-D3(BJ) against ωB97M-V": {"on_each_member's_sign": {"agree": 4, "disagree": 0}, "on_each_pair's_order": {"agree": 5, "disagree": 0, "too_close_to_tell": 1}, "mean_difference": -0.11, "mean_absolute_difference_as_percent_of_the_mean_size": 11.5, "mean_absolute_difference_in_changes_between_members_as_percent_of_their_mean_size": 9.5}, "CCSD(T) against ωB97M-V": {"on_each_member's_sign": {"agree": 4, "disagree": 0}, "on_each_pair's_order": {"agree": 5, "disagree": 0, "too_close_to_tell": 1}, "mean_difference": -0.0575, "mean_absolute_difference_as_percent_of_the_mean_size": 5.6, "mean_absolute_difference_in_changes_between_members_as_percent_of_their_mean_size": 5.8}}}, {"quantity": "the threshold at 0 K of dissociative ionisation, in eV", "methods_and_checks": ["A threshold is the least energy that an electron has to bring for the parts at rest, with no barrier or resonance calculated, and a negative one means that the step gives out energy. Single points in PySCF, in a triple-zeta basis with diffuse functions (quadruple zeta for CCSD(T)), on ωB97X-D3(BJ) structures, with a shared spin–orbit shift and, unless the value is vertical, zero-point energy. A member may never have been made. Each ion has the lowest form that any start reached. Other isomers weren't searched for, and may lie lower. The check that follows covers only the members that are marked as within it. On 16 measured thresholds of dissociative ionisation (of halomethanes, three hydrides and three carbonyls), ωB97M-V is off by a mean of 0.25 eV (2.1%), which passes the limit of 3% that was set beforehand, as do its trends."], "members": [{"member": "e⁻ + OH → O⁺ + H + 2 e⁻ (X = H)", "ωB97M-V": 18.17, "PBE0-D3(BJ)": 18.14, "r²SCAN-D4": 18.12, "B2GP-PLYP-D3(BJ)": 17.92, "CCSD(T)": 17.85}, {"member": "e⁻ + OF → O⁺ + F + 2 e⁻ (X = F)", "note": "ωB97M-V is 0.45 eV from CCSD(T) for this value, so the main value is unsure.", "ωB97M-V": 16.07, "PBE0-D3(BJ)": 16.1, "r²SCAN-D4": 16.14, "B2GP-PLYP-D3(BJ)": 15.68, "CCSD(T)": 15.62}, {"member": "e⁻ + ClO → O⁺ + Cl + 2 e⁻ (X = Cl)", "note": "ωB97M-V is 0.46 eV from CCSD(T) for this value, so the main value is unsure.", "ωB97M-V": 16.57, "PBE0-D3(BJ)": 16.65, "r²SCAN-D4": 16.64, "B2GP-PLYP-D3(BJ)": 16.17, "CCSD(T)": 16.11}, {"member": "e⁻ + IO → O⁺ + I + 2 e⁻ (X = I)", "ωB97M-V": 15.94, "PBE0-D3(BJ)": 16.12, "r²SCAN-D4": 16.18, "B2GP-PLYP-D3(BJ)": 15.68, "CCSD(T)": 15.73}], "agreement": {"margin": 0.05, "all methods": {"on_each_member's_sign": {"agree": 4, "disagree": 0}, "on_each_pair's_order": {"agree": 5, "disagree": 1}}, "PBE0-D3(BJ) against ωB97M-V": {"on_each_member's_sign": {"agree": 4, "disagree": 0}, "on_each_pair's_order": {"agree": 5, "disagree": 0, "too_close_to_tell": 1}, "mean_difference": 0.065, "mean_absolute_difference_as_percent_of_the_mean_size": 0.5, "mean_absolute_difference_in_changes_between_members_as_percent_of_their_mean_size": 9.5}, "r²SCAN-D4 against ωB97M-V": {"on_each_member's_sign": {"agree": 4, "disagree": 0}, "on_each_pair's_order": {"agree": 5, "disagree": 0, "too_close_to_tell": 1}, "mean_difference": 0.0825, "mean_absolute_difference_as_percent_of_the_mean_size": 0.6, "mean_absolute_difference_in_changes_between_members_as_percent_of_their_mean_size": 12.1}, "B2GP-PLYP-D3(BJ) against ωB97M-V": {"on_each_member's_sign": {"agree": 4, "disagree": 0}, "on_each_pair's_order": {"agree": 5, "disagree": 0, "too_close_to_tell": 1}, "mean_difference": -0.325, "mean_absolute_difference_as_percent_of_the_mean_size": 1.9, "mean_absolute_difference_in_changes_between_members_as_percent_of_their_mean_size": 8.1}, "CCSD(T) against ωB97M-V": {"on_each_member's_sign": {"agree": 4, "disagree": 0}, "on_each_pair's_order": {"agree": 5, "disagree": 1}, "mean_difference": -0.36, "mean_absolute_difference_as_percent_of_the_mean_size": 2.2, "mean_absolute_difference_in_changes_between_members_as_percent_of_their_mean_size": 12.2}}}, {"quantity": "the threshold at 0 K of dissociative attachment, with the electron on what remains, in eV", "methods_and_checks": ["A threshold is the least energy that an electron has to bring for the parts at rest, with no barrier or resonance calculated, and a negative one means that the step gives out energy. Single points in PySCF, in a triple-zeta basis with diffuse functions (quadruple zeta for CCSD(T)), on ωB97X-D3(BJ) structures, with a shared spin–orbit shift and, unless the value is vertical, zero-point energy. A member may never have been made. Each ion has the lowest form that any start reached. Other isomers weren't searched for, and may lie lower. Thresholds of attachment aren't checked against measurements."], "members": [{"member": "e⁻ + OH → O⁻ + H (X = H)", "ωB97M-V": 2.92, "PBE0-D3(BJ)": 2.95, "r²SCAN-D4": 2.94, "B2GP-PLYP-D3(BJ)": 2.89, "CCSD(T)": 2.95}, {"member": "e⁻ + OF → O⁻ + F (X = F)", "ωB97M-V": 0.82, "PBE0-D3(BJ)": 0.91, "r²SCAN-D4": 0.96, "B2GP-PLYP-D3(BJ)": 0.65, "CCSD(T)": 0.73}, {"member": "e⁻ + ClO → O⁻ + Cl (X = Cl)", "ωB97M-V": 1.31, "PBE0-D3(BJ)": 1.45, "r²SCAN-D4": 1.46, "B2GP-PLYP-D3(BJ)": 1.14, "CCSD(T)": 1.21}, {"member": "e⁻ + IO → O⁻ + I (X = I)", "ωB97M-V": 0.69, "PBE0-D3(BJ)": 0.92, "r²SCAN-D4": 1.0, "B2GP-PLYP-D3(BJ)": 0.66, "CCSD(T)": 0.83}], "agreement": {"margin": 0.05, "all methods": {"on_each_member's_sign": {"agree": 4, "disagree": 0}, "on_each_pair's_order": {"agree": 5, "disagree": 1}}, "PBE0-D3(BJ) against ωB97M-V": {"on_each_member's_sign": {"agree": 4, "disagree": 0}, "on_each_pair's_order": {"agree": 5, "disagree": 0, "too_close_to_tell": 1}, "mean_difference": 0.123, "mean_absolute_difference_as_percent_of_the_mean_size": 8.5, "mean_absolute_difference_in_changes_between_members_as_percent_of_their_mean_size": 9.1}, "r²SCAN-D4 against ωB97M-V": {"on_each_member's_sign": {"agree": 4, "disagree": 0}, "on_each_pair's_order": {"agree": 5, "disagree": 0, "too_close_to_tell": 1}, "mean_difference": 0.155, "mean_absolute_difference_as_percent_of_the_mean_size": 10.8, "mean_absolute_difference_in_changes_between_members_as_percent_of_their_mean_size": 12.3}, "B2GP-PLYP-D3(BJ) against ωB97M-V": {"on_each_member's_sign": {"agree": 4, "disagree": 0}, "on_each_pair's_order": {"agree": 5, "disagree": 0, "too_close_to_tell": 1}, "mean_difference": -0.1, "mean_absolute_difference_as_percent_of_the_mean_size": 7.0, "mean_absolute_difference_in_changes_between_members_as_percent_of_their_mean_size": 7.8}, "CCSD(T) against ωB97M-V": {"on_each_member's_sign": {"agree": 4, "disagree": 0}, "on_each_pair's_order": {"agree": 5, "disagree": 1}, "mean_difference": -0.005, "mean_absolute_difference_as_percent_of_the_mean_size": 6.3, "mean_absolute_difference_in_changes_between_members_as_percent_of_their_mean_size": 11.7}}}]}